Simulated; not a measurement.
{"material": "Pd₅B₂ on AlP(001)", "family": "metallic compounds on III–V and II–VI semiconductors", "design": {"semiconductor": "AlP", "face": "(001)", "contact": "Pd5B2"}, "name": "Pd₅B₂ on AlP(001)", "semiconductor": "AlP", "semiconductor_face": "(001)", "contact": "Pd5B2", "contact_structure": "relaxed from COD 1525620", "contact_space_group": "C2/c", "spin": "none, so any magnetic order is left out", "terminating_element": null, "segregated_element": null, "method": "Periodic cells of alternating semiconductor and contact, each with two interfaces and its own orientation of the contact, which takes the strain. The learned potential PET-MAD chose each cell's endings and arrangement. Our DFT code then relaxed all but the semiconductor's middle in r²SCAN (PAW, 480 eV). A barrier joins r²SCAN's Fermi level to the bulk's HSE06 band edges through the electrostatic potential in that middle, with spin–orbit coupling in the valence edge. It and the interface energy are means of the cell's two interfaces. The interface energy is against the bulk semiconductor and the strained contact, whose strain energy is the learned potential's, at the chemical potentials given, which are in the middle of any range that is left free, and against the pure element for any added atoms. That with no reservoir has each cell at the potentials that favour it least, of those that the two crystals allow. A relaxation has settled once its forces are under 0.12 eV/Å and the next step promises under 0.03 eV, or once they are under 0.35 eV/Å and two steps have gained under 0.03 eV.", "check_against_measurements": {"summary": "This method failed its comparison with measurements on such contacts. Against 47 published barriers of cleanly laid contacts on III–V crystals, nearly all pure metals and two on an antimony-covered face, it was 0.30 eV off (root mean square), and 0.19 eV too low on average. The difference between two contacts on one crystal was 0.22 eV off, which is worse than the 0.17 eV of predicting none, though the difference between two semiconductors under one metal did beat that. These compounds, the ordered alloys and interface energies are unchecked. So these values are this method's, and aren't known to be a real contact's.", "properties": {}}, "notes": ["every interface is clean and at 0 K; the search lets the outer 3 to 4 Å of each crystal mix, which for a reactive metal can take up most or all of the contact, as that may be only 11 Å thick", "the search is short and can miss the lowest arrangement, and the barriers have no image lowering or band bending", "the k-mesh is shifted to leave out the zone's centre, so states at a band's very edge aren't sampled; a negative barrier means that the Fermi level lies in the band, and its size is rough", "VASP supplied the band edges' small steps from the k-mesh to the true extrema, and the spin–orbit shift"], "caution": "Some of these results are doubtful; see the notes after them.", "electron_barrier_eV": 0.9, "hole_barrier_eV": 1.36, "hse06_band_gap_eV": 2.26, "interface_energy_J_per_m2": 0.58, "interface_energy_with_no_reservoir_J_per_m2": 1.15, "values_are": "means over the cells", "cells_without_a_result": 0, "barrier_standard_error_eV": 0.07, "barrier_standard_error_is": "from the 0.14 eV by which such a contact's cells usually scatter", "chemical_potentials_against_the_elements_eV": {"Al": -0.75, "P": -0.75, "Pd": -0.19, "B": -0.47}, "cells": [{"contact_face": "(110)", "contact_strains_percent": [4.1, -4.3], "area_angstrom2": 74.9, "formula": "Al49B23P45Pd67", "electron_barrier_eV": 0.87, "hole_barrier_eV": 1.39, "interface_energy_J_per_m2": 0.44, "rough_electron_barriers_at_the_semiconductors_upper_and_lower_faces_from_the_field_in_its_middle_eV": [0.95, 0.79], "k_mesh": [6, 2, 1], "largest_force_eV_per_angstrom": 0.069, "relaxation_settled": true, "thickest_mixed_layer_angstrom": 1.7, "contact_atoms": 90, "contact_atoms_over_3.6_angstrom_from_the_semiconductors": 53, "structure_from_the_learned_potential": {"lattice_angstrom": [[3.869, 3.869, 0.0], [-11.608, 7.738, 0.0], [-6.947, 1.246, 40.552]], "species": ["Pd", "Pd", "B", "B", "Pd", "Pd", "Pd", "B", "B", "Pd", "Pd", "Pd", "Al", "Pd", "Pd", "Pd", "Pd", "Pd", "Pd", "Al", "Al", "Al", "Pd", "Al", "P", "P", "P", "P", "P", "Al", "Al", "Al", "Al", "Al", "P", "P", "P", "P", "P", "Al", "Al", "Al", "Al", "Al", "P", "P", "P", "P", "P", "Al", "Al", "Al", "Al", "Al", "P", "P", "P", "P", "P", "Al", "Al", "Al", "Al", "Al", "P", "P", "P", "P", "P", "Al", "Al", "Al", "Al", "Al", "P", "P", "P", "P", "P", "Al", "Al", "Al", "Al", "Al", "P", "P", "P", "P", "P", "Al", "Al", "Al", "Al", "Al", "P", "P", "P", "P", "P", "Al", "Al", "Al", "Al", "Al", "P", "P", "P", "P", "P", "Al", "Al", "Pd", "Pd", "Pd", "Pd", "Al", "Al", "Pd", "Pd", "Pd", "Pd", "B", "Pd", "Pd", "B", "B", "Pd", "Pd", "Pd", "Pd", "B", "B", "Pd", "Pd", "Pd", "Pd", "Pd", "Pd", "B", "B", "Pd", "Pd", "Pd", "Pd", "B", "B", "Pd", "Pd", "Pd", "Pd", "Pd", "Pd", "B", "B", "Pd", "Pd", "Pd", "Pd", "B", "B", "Pd", "Pd", "Pd", "Pd", "Pd", "Pd", "B", "B", "Pd", "Pd", "Pd", "Pd", "B", "B", "Pd", "Pd", "Pd", "Pd", "Pd", "Pd", "B", "B", "Pd", "Pd"], "cartesian_positions_angstrom": [[-2.222, 2.808, -14.972], [-7.866, 6.59, -15.01], [1.783, 4.453, -14.748], [-3.658, 8.326, -14.79], [-2.253, 6.727, -14.675], [-8.1, 10.417, -14.207], [-4.058, 4.627, -14.068], [-7.544, 8.364, -13.957], [-1.922, 4.73, -13.913], [0.586, 2.986, -13.817], [-9.708, 8.125, -13.756], [-5.213, 7.19, -13.821], [-5.694, 9.578, -13.219], [-0.262, 5.744, -12.884], [-1.406, 1.022, -12.821], [-6.983, 5.076, -12.815], [-2.019, 3.605, -12.209], [-2.864, 6.243, -12.084], [-7.216, 7.795, -11.886], [-11.134, 7.664, -11.728], [-4.735, 4.059, -11.721], [0.413, 3.873, -11.456], [-9.478, 9.862, -11.597], [-4.733, 7.685, -11.296], [-0.092, 1.84, -10.344], [-7.492, 9.61, -10.345], [-7.707, 5.875, -10.351], [-0.025, 5.921, -10.327], [-4.025, 5.709, -10.101], [-9.604, 9.667, -8.994], [-1.974, 1.967, -8.896], [-1.963, 5.782, -8.916], [-5.688, 9.707, -8.869], [-5.952, 5.784, -8.792], [1.938, 3.854, -7.59], [-9.654, 7.783, -7.55], [-1.92, 3.871, -7.516], [-5.812, 7.764, -7.503], [-1.961, 7.696, -7.5], [-11.608, 7.744, -6.179], [-3.884, 7.728, -6.132], [-7.743, 7.753, -6.142], [0.022, 3.864, -6.161], [-3.872, 3.87, -6.155], [0.0, 1.935, -4.788], [-7.738, 5.804, -4.788], [-7.738, 9.673, -4.788], [0.0, 5.804, -4.788], [-3.869, 5.804, -4.788], [-5.804, 9.673, -3.42], [-1.935, 5.804, -3.42], [-5.804, 5.804, -3.42], [-9.673, 9.673, -3.42], [-1.935, 1.935, -3.42], [-9.673, 7.738, -2.052], [-5.804, 3.869, -2.052], [-5.804, 7.738, -2.052], [1.935, 3.869, -2.052], [-1.935, 3.869, -2.052], [-3.869, 7.738, -0.684], [0.0, 3.869, -0.684], [-3.869, 3.869, -0.684], [-7.738, 7.738, -0.684], [0.0, 0.0, -0.684], [-7.738, 5.804, 0.684], [0.0, 5.804, 0.684], [-3.869, 5.804, 0.684], [-7.738, 9.673, 0.684], [0.0, 1.935, 0.684], [-1.935, 5.804, 2.052], [-9.673, 9.673, 2.052], [-1.935, 1.935, 2.052], [-5.804, 5.804, 2.052], [-5.804, 9.673, 2.052], [-5.804, 3.869, 3.42], [1.935, 3.869, 3.42], [-1.935, 3.869, 3.42], [-5.804, 7.738, 3.42], [-9.673, 7.738, 3.42], [0.0, 3.869, 4.788], [-7.738, 7.738, 4.788], [0.0, 0.0, 4.788], [-3.869, 3.869, 4.788], [-3.869, 7.738, 4.788], [-0.009, 5.793, 6.156], [-7.73, 9.675, 6.172], [-0.007, 1.926, 6.176], [-3.87, 5.807, 6.142], [-7.73, 5.815, 6.156], [-1.95, 5.801, 7.516], [-5.788, 5.851, 7.516], [-1.96, 1.901, 7.537], [-9.667, 9.663, 7.539], [-5.782, 9.671, 7.537], [-5.821, 3.903, 8.832], [-2.017, 3.851, 8.877], [-9.61, 7.729, 8.919], [-5.717, 7.759, 8.943], [1.898, 3.838, 8.946], [-11.568, 7.721, 10.237], [-3.958, 3.923, 10.255], [-0.111, 3.826, 10.26], [-7.652, 7.656, 10.291], [-3.754, 7.789, 10.346], [-0.435, 5.824, 11.538], [-0.287, 1.879, 11.609], [-7.53, 9.636, 11.604], [-3.845, 5.832, 11.698], [-7.333, 5.839, 11.803], [-2.365, 1.562, 12.753], [-5.534, 9.203, 12.837], [-10.51, 7.906, 12.902], [-2.11, 5.597, 13.192], [-5.438, 6.347, 13.304], [0.652, 2.976, 13.526], [-8.647, 9.786, 13.689], [-4.508, 3.569, 13.837], [-3.353, 8.155, 14.044], [-8.128, 7.201, 14.343], [2.788, 4.499, 14.605], [-2.111, 3.217, 14.633], [-10.232, 6.831, 14.681], [-0.055, 5.067, 15.187], [-5.934, 8.69, 15.208], [-4.488, 7.109, 15.379], [1.338, 3.281, 15.512], [-3.789, 5.187, 15.514], [-10.038, 8.696, 15.627], [-1.8, 6.968, 16.15], [-7.838, 10.28, 16.207], [-1.832, 4.726, 16.325], [-7.706, 8.043, 16.312], [-6.272, 6.21, 16.277], [-0.304, 2.62, 16.625], [1.871, 4.308, 17.273], [-4.11, 8.005, 17.262], [-3.045, 3.048, 17.319], [-9.052, 6.729, 17.266], [-5.911, 4.631, 17.616], [0.105, 0.697, 17.436], [-4.034, 5.424, 18.25], [-9.691, 9.341, 18.28], [-0.907, 4.777, 18.204], [-6.857, 8.41, 18.204], [0.827, 5.756, 19.088], [-5.124, 9.418, 19.029], [-1.828, 7.132, 19.167], [-7.494, 11.015, 19.08], [-6.855, 5.81, 19.202], [-0.874, 1.967, 19.302], [-4.677, 7.536, 19.996], [1.2, 3.78, 19.901], [-3.21, 5.878, 20.167], [-8.771, 9.626, 20.166], [-2.687, 3.774, 20.181], [-8.762, 7.391, 20.236], [-0.576, 5.532, 20.973], [-6.629, 9.127, 20.907], [-0.608, 3.319, 20.964], [-6.432, 6.911, 21.046], [1.083, 1.405, 21.287], [-4.905, 5.094, 21.208], [3.203, 3.199, 21.836], [-2.757, 6.859, 22.025], [-1.823, 1.828, 21.992], [-7.746, 5.553, 22.035], [-4.525, 3.342, 22.348], [-10.132, 7.165, 22.013], [-2.685, 4.255, 22.938], [-8.364, 8.128, 22.914], [0.331, 3.529, 22.851], [-5.542, 7.238, 22.945], [2.181, 4.398, 23.614], [-3.718, 8.146, 23.74], [-0.478, 5.925, 24.014], [-6.174, 9.875, 23.77], [-5.463, 4.557, 23.99], [0.408, 0.872, 23.967], [-3.337, 6.253, 24.801], [2.647, 2.556, 24.491], [-1.91, 4.62, 24.88], [-7.372, 8.371, 24.769], [-1.677, 2.452, 24.863], [-7.397, 6.15, 24.984]]}, "structure_relaxed_in_r2scan": {"lattice_angstrom": [[3.869, 3.869, 0.0], [-11.608, 7.738, 0.0], [-6.959, 1.199, 40.542]], "species": ["Pd", "Pd", "B", "B", "Pd", "Pd", "Pd", "B", "B", "Pd", "Pd", "Pd", "Al", "Pd", "Pd", "Pd", "Pd", "Pd", "Pd", "Al", "Al", "Al", "Pd", "Al", "P", "P", "P", "P", "P", "Al", "Al", "Al", "Al", "Al", "P", "P", "P", "P", "P", "Al", "Al", "Al", "Al", "Al", "P", "P", "P", "P", "P", "Al", "Al", "Al", "Al", "Al", "P", "P", "P", "P", "P", "Al", "Al", "Al", "Al", "Al", "P", "P", "P", "P", "P", "Al", "Al", "Al", "Al", "Al", "P", "P", "P", "P", "P", "Al", "Al", "Al", "Al", "Al", "P", "P", "P", "P", "P", "Al", "Al", "Al", "Al", "Al", "P", "P", "P", "P", "P", "Al", "Al", "Al", "Al", "Al", "P", "P", "P", "P", "P", "Al", "Al", "Pd", "Pd", "Pd", "Pd", "Al", "Al", "Pd", "Pd", "Pd", "Pd", "B", "Pd", "Pd", "B", "B", "Pd", "Pd", "Pd", "Pd", "B", "B", "Pd", "Pd", "Pd", "Pd", "Pd", "Pd", "B", "B", "Pd", "Pd", "Pd", "Pd", "B", "B", "Pd", "Pd", "Pd", "Pd", "Pd", "Pd", "B", "B", "Pd", "Pd", "Pd", "Pd", "B", "B", "Pd", "Pd", "Pd", "Pd", "Pd", "Pd", "B", "B", "Pd", "Pd", "Pd", "Pd", "B", "B", "Pd", "Pd", "Pd", "Pd", "Pd", "Pd", "B", "B", "Pd", "Pd"], "cartesian_positions_angstrom": [[-2.204, 2.851, -14.975], [-7.872, 6.629, -14.963], [1.779, 4.476, -14.75], [-3.615, 8.367, -14.792], [-2.213, 6.78, -14.623], [-8.142, 10.45, -14.24], [-4.025, 4.668, -14.016], [-7.61, 8.434, -13.936], [-1.889, 4.758, -13.934], [0.575, 3.03, -13.813], [-9.764, 8.161, -13.776], [-5.158, 7.21, -13.845], [-5.691, 9.589, -13.23], [-0.222, 5.767, -12.888], [-1.392, 1.027, -12.817], [-6.962, 5.07, -12.782], [-1.997, 3.618, -12.231], [-2.781, 6.255, -12.007], [-7.243, 7.778, -11.933], [-11.146, 7.628, -11.737], [-4.694, 4.061, -11.69], [0.423, 3.878, -11.461], [-9.494, 9.848, -11.579], [-4.747, 7.651, -11.337], [-0.135, 1.834, -10.378], [-7.486, 9.592, -10.355], [-7.696, 5.844, -10.359], [-0.034, 5.908, -10.306], [-4.038, 5.697, -10.079], [-9.605, 9.658, -9.022], [-1.971, 1.956, -8.894], [-1.978, 5.776, -8.91], [-5.688, 9.695, -8.887], [-5.962, 5.782, -8.786], [1.929, 3.841, -7.595], [-9.659, 7.778, -7.563], [-1.926, 3.863, -7.516], [-5.814, 7.761, -7.498], [-1.969, 7.689, -7.495], [-11.611, 7.74, -6.19], [-3.89, 7.725, -6.135], [-7.747, 7.755, -6.152], [0.02, 3.861, -6.166], [-3.878, 3.866, -6.158], [0.0, 1.935, -4.788], [-7.738, 5.804, -4.788], [-7.738, 9.673, -4.788], [0.0, 5.804, -4.788], [-3.869, 5.804, -4.788], [-5.804, 9.673, -3.42], [-1.935, 5.804, -3.42], [-5.804, 5.804, -3.42], [-9.673, 9.673, -3.42], [-1.935, 1.935, -3.42], [-9.673, 7.738, -2.052], [-5.804, 3.869, -2.052], [-5.804, 7.738, -2.052], [1.935, 3.869, -2.052], [-1.935, 3.869, -2.052], [-3.869, 7.738, -0.684], [0.0, 3.869, -0.684], [-3.869, 3.869, -0.684], [-7.738, 7.738, -0.684], [0.0, 0.0, -0.684], [-7.738, 5.804, 0.684], [0.0, 5.804, 0.684], [-3.869, 5.804, 0.684], [-7.738, 9.673, 0.684], [0.0, 1.935, 0.684], [-1.935, 5.804, 2.052], [-9.673, 9.673, 2.052], [-1.935, 1.935, 2.052], [-5.804, 5.804, 2.052], [-5.804, 9.673, 2.052], [-5.804, 3.869, 3.42], [1.935, 3.869, 3.42], [-1.935, 3.869, 3.42], [-5.804, 7.738, 3.42], [-9.673, 7.738, 3.42], [0.0, 3.869, 4.788], [-7.738, 7.738, 4.788], [0.0, 0.0, 4.788], [-3.869, 3.869, 4.788], [-3.869, 7.738, 4.788], [-0.006, 5.793, 6.149], [-7.73, 9.677, 6.172], [-0.003, 1.924, 6.175], [-3.874, 5.81, 6.137], [-7.737, 5.818, 6.155], [-1.949, 5.8, 7.505], [-5.794, 5.863, 7.514], [-1.958, 1.896, 7.536], [-9.666, 9.664, 7.547], [-5.787, 9.684, 7.546], [-5.82, 3.906, 8.809], [-2.011, 3.854, 8.855], [-9.608, 7.736, 8.938], [-5.726, 7.771, 8.944], [1.895, 3.84, 8.947], [-11.582, 7.747, 10.248], [-3.952, 3.929, 10.226], [-0.121, 3.832, 10.258], [-7.647, 7.68, 10.322], [-3.746, 7.81, 10.325], [-0.436, 5.846, 11.503], [-0.305, 1.9, 11.606], [-7.511, 9.668, 11.633], [-3.852, 5.847, 11.657], [-7.302, 5.835, 11.796], [-2.393, 1.543, 12.755], [-5.505, 9.195, 12.838], [-10.481, 7.908, 12.909], [-2.118, 5.585, 13.145], [-5.402, 6.355, 13.327], [0.651, 2.962, 13.532], [-8.683, 9.731, 13.703], [-4.513, 3.511, 13.919], [-3.316, 8.152, 14.103], [-8.124, 7.154, 14.389], [2.772, 4.491, 14.589], [-2.105, 3.208, 14.63], [-10.238, 6.817, 14.683], [-0.056, 5.059, 15.17], [-5.954, 8.685, 15.198], [-4.534, 7.096, 15.358], [1.386, 3.255, 15.521], [-3.755, 5.202, 15.48], [-10.08, 8.666, 15.652], [-1.762, 6.951, 16.207], [-7.865, 10.273, 16.214], [-1.808, 4.694, 16.329], [-7.69, 8.012, 16.33], [-6.248, 6.201, 16.319], [-0.292, 2.65, 16.616], [1.866, 4.328, 17.281], [-4.114, 8.008, 17.234], [-3.046, 3.059, 17.321], [-9.041, 6.721, 17.298], [-5.918, 4.599, 17.64], [0.095, 0.73, 17.452], [-4.041, 5.435, 18.23], [-9.689, 9.345, 18.288], [-0.904, 4.778, 18.222], [-6.849, 8.428, 18.204], [0.831, 5.753, 19.085], [-5.144, 9.448, 19.08], [-1.814, 7.121, 19.199], [-7.496, 11.043, 19.094], [-6.864, 5.788, 19.214], [-0.878, 2.027, 19.264], [-4.7, 7.525, 19.963], [1.241, 3.795, 19.925], [-3.233, 5.867, 20.143], [-8.786, 9.662, 20.166], [-2.704, 3.785, 20.187], [-8.727, 7.431, 20.255], [-0.554, 5.512, 20.99], [-6.601, 9.166, 20.897], [-0.581, 3.311, 20.981], [-6.472, 6.94, 21.03], [1.033, 1.386, 21.227], [-4.914, 5.115, 21.237], [3.189, 3.16, 21.882], [-2.771, 6.885, 21.975], [-1.808, 1.824, 21.972], [-7.768, 5.567, 22.041], [-4.54, 3.344, 22.334], [-10.14, 7.204, 22.038], [-2.702, 4.253, 22.921], [-8.378, 8.168, 22.927], [0.371, 3.504, 22.872], [-5.577, 7.255, 22.934], [2.208, 4.386, 23.592], [-3.747, 8.142, 23.724], [-0.514, 5.894, 23.978], [-6.176, 9.89, 23.785], [-5.486, 4.537, 23.98], [0.428, 0.879, 23.949], [-3.363, 6.244, 24.755], [2.667, 2.573, 24.547], [-1.95, 4.594, 24.866], [-7.362, 8.377, 24.765], [-1.711, 2.427, 24.852], [-7.401, 6.157, 24.968]]}}, {"contact_face": "(20-1)", "contact_strains_percent": [3.9, -2.3], "area_angstrom2": 119.8, "formula": "Al80B31P72Pd91", "electron_barrier_eV": 0.97, "hole_barrier_eV": 1.28, "interface_energy_J_per_m2": 0.72, "rough_electron_barriers_at_the_semiconductors_upper_and_lower_faces_from_the_field_in_its_middle_eV": [1.03, 0.92], "k_mesh": [2, 2, 1], "largest_force_eV_per_angstrom": 0.04, "relaxation_settled": true, "thickest_mixed_layer_angstrom": 2.1, "contact_atoms": 122, "contact_atoms_over_3.6_angstrom_from_the_semiconductors": 65, "structure_from_the_learned_potential": {"lattice_angstrom": [[7.738, 7.738, 0.0], [-7.738, 7.738, 0.0], [-1.707, 2.663, 38.637]], "species": ["B", "B", "B", "Pd", "Pd", "Pd", "Pd", "Pd", "Pd", "Pd", "Pd", "Pd", "B", "B", "B", "Pd", "Pd", "Pd", "B", "Pd", "B", "Pd", "B", "Pd", "Al", "Pd", "Al", "Pd", "Pd", "Pd", "Pd", "Pd", "Pd", "Pd", "Pd", "Pd", "Al", "Al", "Al", "Al", "Al", "Pd", "Al", "P", "P", "P", "P", "P", "P", "P", "P", "Al", "Al", "Al", "Al", "Al", "Al", "Al", "Al", "P", "P", "P", "P", "P", "P", "P", "P", "Al", "Al", "Al", "Al", "Al", "Al", "Al", "Al", "P", "P", "P", "P", "P", "P", "P", "P", "Al", "Al", "Al", "Al", "Al", "Al", "Al", "Al", "P", "P", "P", "P", "P", "P", "P", "P", "Al", "Al", "Al", "Al", "Al", "Al", "Al", "Al", "P", "P", "P", "P", "P", "P", "P", "P", "Al", "Al", "Al", "Al", "Al", "Al", "Al", "Al", "P", "P", "P", "P", "P", "P", "P", "P", "Al", "Al", "Al", "Al", "Al", "Al", "Al", "Al", "P", "P", "P", "P", "P", "P", "P", "P", "Al", "Al", "Al", "Al", "Al", "Al", "Al", "Al", "P", "P", "P", "P", "P", "P", "P", "P", "Al", "Al", "Al", "Al", "Al", "Al", "Al", "Al", "P", "P", "P", "P", "P", "P", "P", "P", "Pd", "Al", "Al", "Pd", "Al", "Pd", "Al", "Al", "Pd", "Al", "Pd", "Pd", "Pd", "Pd", "Al", "Pd", "Al", "B", "Pd", "Pd", "Pd", "Pd", "Pd", "B", "Pd", "Pd", "Pd", "B", "B", "Pd", "Pd", "Pd", "B", "B", "B", "Pd", "Pd", "Pd", "Pd", "Pd", "Pd", "Pd", "Pd", "Pd", "B", "B", "Pd", "Pd", "Pd", "B", "Pd", "Pd", "Pd", "B", "B", "B", "Pd", "Pd", "Pd", "Pd", "Pd", "Pd", "Pd", "Pd", "Pd", "B", "B", "B", "Pd", "Pd", "Pd", "Pd", "Pd", "Pd", "B", "B", "B", "Pd", "Pd", "Pd", "Pd", "Pd", "Pd", "Pd", "Pd", "Pd", "B", "B", "B", "Pd", "Pd", "Pd", "Pd", "Pd", "Pd"], "cartesian_positions_angstrom": [[0.49, 5.346, -15.708], [-2.136, 13.096, -15.621], [-4.699, 5.65, -15.321], [1.051, 9.715, -15.317], [-1.56, 2.018, -15.163], [-4.094, 9.674, -15.167], [1.079, 12.623, -15.162], [-1.373, 11.056, -15.1], [3.892, 11.329, -15.06], [1.219, 3.355, -15.094], [3.704, 4.734, -14.911], [-1.44, 4.948, -14.991], [0.433, 1.421, -14.715], [-2.134, 8.96, -14.802], [3.05, 9.384, -14.602], [4.479, 7.433, -14.404], [-0.616, 7.571, -14.494], [-5.902, 7.676, -14.281], [2.882, 6.264, -13.71], [0.958, 5.541, -13.528], [0.053, 11.795, -13.57], [-4.052, 5.722, -13.295], [-2.129, 3.603, -13.588], [-1.745, 13.079, -13.382], [6.841, 7.767, -13.259], [2.023, 8.121, -13.129], [-3.032, 10.739, -13.058], [1.988, 10.99, -13.069], [4.471, 9.671, -12.834], [-0.594, 9.895, -12.762], [-2.775, 8.226, -12.828], [-0.454, 2.449, -12.751], [0.838, 13.559, -12.572], [2.365, 2.211, -12.59], [3.288, 4.839, -12.176], [-1.515, 5.033, -12.155], [-0.28, 7.472, -11.999], [4.015, 7.436, -11.75], [-4.945, 7.526, -11.724], [3.707, 11.622, -11.475], [0.932, 4.122, -11.442], [-7.339, 7.986, -11.159], [0.42, 11.56, -11.219], [-3.918, 9.53, -10.6], [3.925, 9.55, -10.322], [-0.088, 9.482, -10.333], [-3.85, 5.852, -10.276], [-0.049, 2.286, -10.26], [3.913, 5.786, -10.136], [0.003, 5.939, -10.188], [0.086, 13.607, -10.169], [-5.763, 9.649, -9.031], [1.932, 9.581, -8.986], [-2.053, 9.654, -9.022], [-1.946, 1.984, -8.876], [-1.892, 13.527, -8.863], [-1.941, 5.823, -8.852], [1.98, 5.851, -8.825], [-5.75, 5.781, -8.797], [1.955, 3.838, -7.565], [1.942, 11.518, -7.557], [-1.938, 11.556, -7.564], [-5.78, 7.773, -7.53], [-1.974, 7.782, -7.541], [5.835, 7.756, -7.531], [-1.959, 3.894, -7.494], [1.927, 7.762, -7.478], [0.023, 0.008, -6.154], [0.02, 3.862, -6.168], [-3.89, 3.861, -6.143], [-3.877, 7.749, -6.144], [3.872, 3.864, -6.168], [3.895, 7.746, -6.149], [-0.032, 7.751, -6.153], [-0.0, 11.583, -6.175], [0.0, 1.935, -4.788], [0.0, 5.804, -4.788], [-3.869, 5.804, -4.788], [-3.869, 9.673, -4.788], [3.869, 5.804, -4.788], [3.869, 9.673, -4.788], [0.0, 9.673, -4.788], [0.0, 13.542, -4.788], [1.935, 13.542, -3.42], [1.935, 1.935, -3.42], [5.804, 9.673, -3.42], [-1.935, 5.804, -3.42], [-1.935, 9.673, -3.42], [-1.935, 13.542, -3.42], [1.935, 5.804, -3.42], [1.935, 9.673, -3.42], [-5.804, 7.738, -2.052], [1.935, 3.869, -2.052], [-1.935, 3.869, -2.052], [-1.935, 7.738, -2.052], [-1.935, 11.608, -2.052], [5.804, 7.738, -2.052], [1.935, 7.738, -2.052], [1.935, 11.608, -2.052], [-3.869, 3.869, -0.684], [-3.869, 7.738, -0.684], [0.0, 0.0, -0.684], [0.0, 3.869, -0.684], [0.0, 7.738, -0.684], [0.0, 11.608, -0.684], [3.869, 3.869, -0.684], [3.869, 7.738, -0.684], [-3.869, 5.804, 0.684], [-3.869, 9.673, 0.684], [0.0, 1.935, 0.684], [0.0, 5.804, 0.684], [0.0, 9.673, 0.684], [0.0, 13.542, 0.684], [3.869, 5.804, 0.684], [3.869, 9.673, 0.684], [5.804, 9.673, 2.052], [-1.935, 5.804, 2.052], [-5.804, 5.804, 2.052], [1.935, 1.935, 2.052], [1.935, 5.804, 2.052], [1.935, 9.673, 2.052], [-1.935, 9.673, 2.052], [5.804, 5.804, 2.052], [-1.935, 3.869, 3.42], [-1.935, 7.738, 3.42], [-5.804, 7.738, 3.42], [1.935, 3.869, 3.42], [1.935, 7.738, 3.42], [1.935, 11.608, 3.42], [-1.935, 11.608, 3.42], [5.804, 7.738, 3.42], [0.0, 0.0, 4.788], [0.0, 3.869, 4.788], [-3.869, 3.869, 4.788], [-3.869, 7.738, 4.788], [3.869, 3.869, 4.788], [3.869, 7.738, 4.788], [0.0, 7.738, 4.788], [0.0, 11.608, 4.788], [0.022, 1.933, 6.167], [-0.001, 5.798, 6.176], [-3.867, 5.801, 6.161], [-3.884, 9.673, 6.148], [3.856, 5.803, 6.153], [3.878, 9.676, 6.146], [-0.011, 9.671, 6.158], [0.005, 13.548, 6.162], [1.942, 9.683, 7.503], [5.813, 9.642, 7.507], [5.793, 5.813, 7.511], [-1.961, 9.699, 7.515], [-1.942, 5.798, 7.54], [-5.793, 5.827, 7.538], [1.936, 5.772, 7.552], [-5.785, 9.668, 7.562], [1.997, 7.742, 8.866], [-1.994, 7.761, 8.872], [-1.98, 11.635, 8.874], [-1.927, 3.823, 8.885], [1.887, 11.62, 8.88], [5.814, 7.729, 8.898], [-5.786, 7.746, 8.962], [2.01, 3.842, 8.972], [0.007, 7.951, 10.082], [0.022, 3.736, 10.222], [3.838, 11.509, 10.203], [3.903, 7.641, 10.308], [-0.075, 11.696, 10.275], [-0.005, 15.374, 10.295], [-3.857, 7.817, 10.36], [-3.788, 11.66, 10.423], [-0.006, 5.868, 11.318], [-3.832, 5.718, 11.529], [-0.36, 9.769, 11.54], [3.812, 9.596, 11.613], [-0.026, 1.782, 11.72], [-0.239, 13.549, 11.768], [-3.722, 9.755, 11.855], [4.065, 5.838, 11.837], [1.867, 12.806, 12.46], [1.672, 10.29, 12.533], [1.945, 5.819, 12.758], [0.191, 7.843, 12.806], [-1.839, 5.754, 12.841], [0.047, 3.939, 12.875], [-2.063, 2.159, 13.034], [2.099, 2.364, 13.118], [-3.926, 7.501, 13.15], [6.585, 6.711, 13.883], [2.854, 8.529, 13.897], [0.122, 1.237, 14.137], [-0.549, 12.002, 13.997], [-3.048, 10.567, 14.182], [-4.177, 5.185, 14.292], [4.254, 6.009, 14.42], [-1.956, 8.319, 14.42], [1.352, 7.259, 14.486], [-2.125, 3.977, 14.757], [2.01, 11.103, 14.802], [2.047, 4.394, 14.798], [-6.301, 6.311, 14.887], [-0.433, 6.144, 14.882], [3.953, 10.381, 15.282], [5.28, 8.646, 15.216], [-4.947, 8.729, 15.327], [0.311, 8.896, 15.391], [1.332, 2.555, 15.446], [-1.315, 10.703, 15.382], [-3.037, 6.613, 16.017], [-0.745, 14.421, 16.395], [2.046, 6.766, 16.307], [3.456, 5.191, 16.404], [1.078, 13.078, 16.685], [-1.498, 5.283, 16.624], [-2.228, 9.292, 16.734], [-2.377, 12.113, 16.684], [2.903, 9.359, 16.824], [0.293, 1.512, 16.896], [0.144, 11.057, 16.943], [0.277, 4.276, 16.959], [3.042, 12.247, 17.033], [2.789, 3.058, 17.028], [-2.372, 2.857, 17.14], [6.071, 8.526, 17.338], [-4.193, 8.811, 17.416], [-0.489, 7.068, 17.545], [4.517, 7.038, 17.44], [-5.589, 7.103, 17.537], [0.892, 8.95, 17.47], [0.274, 13.083, 18.617], [-2.341, 5.208, 18.519], [2.75, 5.237, 18.531], [1.316, 3.587, 18.772], [-1.258, 11.475, 18.638], [3.958, 11.261, 18.764], [7.096, 7.87, 19.136], [-3.185, 7.781, 18.976], [1.897, 7.833, 19.03], [-5.635, 9.236, 19.175], [-0.525, 9.266, 19.083], [4.599, 9.103, 19.243], [-0.644, 2.87, 19.287], [-3.151, 10.583, 19.143], [1.942, 10.62, 19.189], [-6.344, 7.177, 19.57], [-1.206, 7.132, 19.539], [3.836, 7.042, 19.489], [0.197, 5.436, 19.734], [5.376, 5.46, 19.584], [-4.901, 5.462, 19.726], [-0.502, 11.397, 20.678], [-3.107, 3.596, 20.775], [2.067, 3.649, 20.761], [-1.593, 1.855, 20.912], [-4.202, 9.759, 20.92], [0.921, 9.752, 20.89], [0.423, 14.016, 21.256], [-2.235, 6.264, 21.255], [2.867, 6.268, 21.267], [5.332, 7.528, 21.337], [-4.874, 7.662, 21.305], [0.22, 7.602, 21.294], [0.44, 1.363, 21.503], [-2.202, 9.085, 21.383], [2.87, 9.103, 21.476], [-1.556, 13.243, 21.552], [-4.211, 5.525, 21.687], [0.9, 5.514, 21.763], [-0.549, 3.864, 21.949], [-3.106, 11.661, 21.82], [2.019, 11.713, 22.037], [0.204, 9.703, 22.919], [5.308, 9.678, 22.97], [-4.89, 9.791, 22.994]]}, "structure_relaxed_in_r2scan": {"lattice_angstrom": [[7.738, 7.738, 0.0], [-7.738, 7.738, 0.0], [-1.717, 2.76, 38.602]], "species": ["B", "B", "B", "Pd", "Pd", "Pd", "Pd", "Pd", "Pd", "Pd", "Pd", "Pd", "B", "B", "B", "Pd", "Pd", "Pd", "B", "Pd", "B", "Pd", "B", "Pd", "Al", "Pd", "Al", "Pd", "Pd", "Pd", "Pd", "Pd", "Pd", "Pd", "Pd", "Pd", "Al", "Al", "Al", "Al", "Al", "Pd", "Al", "P", "P", "P", "P", "P", "P", "P", "P", "Al", "Al", "Al", "Al", "Al", "Al", "Al", "Al", "P", "P", "P", "P", "P", "P", "P", "P", "Al", "Al", "Al", "Al", "Al", "Al", "Al", "Al", "P", "P", "P", "P", "P", "P", "P", "P", "Al", "Al", "Al", "Al", "Al", "Al", "Al", "Al", "P", "P", "P", "P", "P", "P", "P", "P", "Al", "Al", "Al", "Al", "Al", "Al", "Al", "Al", "P", "P", "P", "P", "P", "P", "P", "P", "Al", "Al", "Al", "Al", "Al", "Al", "Al", "Al", "P", "P", "P", "P", "P", "P", "P", "P", "Al", "Al", "Al", "Al", "Al", "Al", "Al", "Al", "P", "P", "P", "P", "P", "P", "P", "P", "Al", "Al", "Al", "Al", "Al", "Al", "Al", "Al", "P", "P", "P", "P", "P", "P", "P", "P", "Al", "Al", "Al", "Al", "Al", "Al", "Al", "Al", "P", "P", "P", "P", "P", "P", "P", "P", "Pd", "Al", "Al", "Pd", "Al", "Pd", "Al", "Al", "Pd", "Al", "Pd", "Pd", "Pd", "Pd", "Al", "Pd", "Al", "B", "Pd", "Pd", "Pd", "Pd", "Pd", "B", "Pd", "Pd", "Pd", "B", "B", "Pd", "Pd", "Pd", "B", "B", "B", "Pd", "Pd", "Pd", "Pd", "Pd", "Pd", "Pd", "Pd", "Pd", "B", "B", "Pd", "Pd", "Pd", "B", "Pd", "Pd", "Pd", "B", "B", "B", "Pd", "Pd", "Pd", "Pd", "Pd", "Pd", "Pd", "Pd", "Pd", "B", "B", "B", "Pd", "Pd", "Pd", "Pd", "Pd", "Pd", "B", "B", "B", "Pd", "Pd", "Pd", "Pd", "Pd", "Pd", "Pd", "Pd", "Pd", "B", "B", "B", "Pd", "Pd", "Pd", "Pd", "Pd", "Pd"], "cartesian_positions_angstrom": [[0.498, 5.417, -15.604], [-2.138, 12.997, -15.589], [-4.614, 5.432, -15.489], [1.068, 9.608, -15.286], [-1.473, 1.872, -15.17], [-4.102, 9.549, -15.225], [1.105, 12.539, -15.137], [-1.362, 10.961, -15.113], [3.918, 11.147, -15.072], [1.249, 3.361, -15.148], [3.726, 4.647, -14.821], [-1.426, 4.814, -14.966], [0.588, 1.457, -14.571], [-2.109, 8.831, -14.792], [3.07, 9.177, -14.644], [4.521, 7.309, -14.299], [-0.566, 7.406, -14.488], [-5.925, 7.528, -14.378], [3.065, 6.054, -13.359], [1.096, 5.458, -13.452], [0.078, 11.68, -13.571], [-4.06, 5.601, -13.411], [-2.187, 3.581, -13.507], [-1.707, 12.907, -13.325], [6.879, 7.708, -13.285], [2.086, 7.997, -13.111], [-3.039, 10.533, -13.147], [1.982, 10.883, -13.029], [4.443, 9.62, -12.837], [-0.626, 9.779, -12.776], [-2.752, 8.019, -12.9], [-0.493, 2.446, -12.737], [0.884, 13.502, -12.575], [2.283, 2.03, -12.763], [3.341, 4.472, -11.958], [-1.524, 5.1, -12.153], [-0.146, 7.435, -11.992], [4.005, 7.512, -11.625], [-4.976, 7.508, -11.829], [3.792, 11.658, -11.533], [0.889, 4.055, -11.399], [-7.381, 7.957, -11.169], [0.325, 11.525, -11.25], [-4.039, 9.741, -10.605], [3.905, 9.636, -10.284], [-0.123, 9.456, -10.316], [-3.824, 5.931, -10.327], [-0.069, 2.26, -10.209], [3.929, 5.821, -10.112], [0.006, 5.922, -10.178], [0.098, 13.571, -10.17], [-5.793, 9.707, -8.98], [1.897, 9.612, -8.993], [-2.122, 9.692, -9.069], [-1.961, 2.017, -8.849], [-1.873, 13.548, -8.846], [-1.945, 5.867, -8.863], [1.98, 5.868, -8.82], [-5.725, 5.804, -8.83], [1.942, 3.873, -7.529], [1.941, 11.549, -7.562], [-1.94, 11.566, -7.568], [-5.777, 7.784, -7.538], [-1.989, 7.821, -7.558], [5.829, 7.777, -7.523], [-1.964, 3.935, -7.49], [1.921, 7.787, -7.485], [0.022, 0.008, -6.159], [0.007, 3.873, -6.158], [-3.894, 3.865, -6.143], [-3.877, 7.748, -6.147], [3.875, 3.871, -6.165], [3.886, 7.747, -6.153], [-0.042, 7.757, -6.166], [-0.006, 11.59, -6.18], [0.0, 1.935, -4.788], [0.0, 5.804, -4.788], [-3.869, 5.804, -4.788], [-3.869, 9.673, -4.788], [3.869, 5.804, -4.788], [3.869, 9.673, -4.788], [0.0, 9.673, -4.788], [0.0, 13.542, -4.788], [1.935, 13.542, -3.42], [1.935, 1.935, -3.42], [5.804, 9.673, -3.42], [-1.935, 5.804, -3.42], [-1.935, 9.673, -3.42], [-1.935, 13.542, -3.42], [1.935, 5.804, -3.42], [1.935, 9.673, -3.42], [-5.804, 7.738, -2.052], [1.935, 3.869, -2.052], [-1.935, 3.869, -2.052], [-1.935, 7.738, -2.052], [-1.935, 11.608, -2.052], [5.804, 7.738, -2.052], [1.935, 7.738, -2.052], [1.935, 11.608, -2.052], [-3.869, 3.869, -0.684], [-3.869, 7.738, -0.684], [0.0, 0.0, -0.684], [0.0, 3.869, -0.684], [0.0, 7.738, -0.684], [0.0, 11.608, -0.684], [3.869, 3.869, -0.684], [3.869, 7.738, -0.684], [-3.869, 5.804, 0.684], [-3.869, 9.673, 0.684], [0.0, 1.935, 0.684], [0.0, 5.804, 0.684], [0.0, 9.673, 0.684], [0.0, 13.542, 0.684], [3.869, 5.804, 0.684], [3.869, 9.673, 0.684], [5.804, 9.673, 2.052], [-1.935, 5.804, 2.052], [-5.804, 5.804, 2.052], [1.935, 1.935, 2.052], [1.935, 5.804, 2.052], [1.935, 9.673, 2.052], [-1.935, 9.673, 2.052], [5.804, 5.804, 2.052], [-1.935, 3.869, 3.42], [-1.935, 7.738, 3.42], [-5.804, 7.738, 3.42], [1.935, 3.869, 3.42], [1.935, 7.738, 3.42], [1.935, 11.608, 3.42], [-1.935, 11.608, 3.42], [5.804, 7.738, 3.42], [0.0, 0.0, 4.788], [0.0, 3.869, 4.788], [-3.869, 3.869, 4.788], [-3.869, 7.738, 4.788], [3.869, 3.869, 4.788], [3.869, 7.738, 4.788], [0.0, 7.738, 4.788], [0.0, 11.608, 4.788], [0.02, 1.935, 6.169], [-0.006, 5.801, 6.18], [-3.866, 5.803, 6.165], [-3.889, 9.672, 6.149], [3.848, 5.805, 6.155], [3.878, 9.675, 6.147], [-0.009, 9.673, 6.159], [0.01, 13.549, 6.162], [1.942, 9.688, 7.508], [5.811, 9.64, 7.517], [5.791, 5.821, 7.506], [-1.963, 9.706, 7.513], [-1.943, 5.803, 7.557], [-5.791, 5.83, 7.546], [1.927, 5.781, 7.562], [-5.791, 9.674, 7.568], [1.995, 7.755, 8.876], [-1.997, 7.781, 8.886], [-1.987, 11.645, 8.866], [-1.943, 3.822, 8.892], [1.882, 11.621, 8.889], [5.822, 7.722, 8.907], [-5.796, 7.75, 8.966], [2.005, 3.849, 8.976], [0.004, 7.96, 10.102], [0.009, 3.714, 10.232], [3.83, 11.529, 10.224], [3.906, 7.662, 10.314], [-0.087, 11.688, 10.262], [-0.002, 15.36, 10.322], [-3.872, 7.869, 10.363], [-3.789, 11.704, 10.423], [0.013, 5.848, 11.28], [-3.772, 5.767, 11.51], [-0.357, 9.793, 11.562], [3.838, 9.612, 11.62], [-0.05, 1.76, 11.742], [-0.231, 13.507, 11.779], [-3.755, 9.821, 11.857], [4.065, 5.871, 11.841], [1.912, 12.814, 12.445], [1.696, 10.28, 12.539], [1.935, 5.793, 12.712], [0.183, 7.821, 12.789], [-1.824, 5.7, 12.812], [0.009, 3.915, 12.902], [-2.061, 2.158, 13.063], [2.054, 2.335, 13.121], [-3.945, 7.582, 13.084], [6.575, 6.659, 13.886], [2.824, 8.534, 13.927], [0.111, 1.206, 14.177], [-0.509, 11.961, 13.998], [-3.068, 10.52, 14.188], [-4.16, 5.329, 14.307], [4.245, 5.994, 14.417], [-1.949, 8.279, 14.395], [1.35, 7.165, 14.466], [-2.192, 3.994, 14.756], [2.091, 11.138, 14.781], [2.024, 4.406, 14.786], [-6.345, 6.278, 14.859], [-0.482, 6.135, 14.875], [3.956, 10.275, 15.224], [5.265, 8.586, 15.205], [-4.974, 8.665, 15.339], [0.313, 8.857, 15.36], [1.386, 2.535, 15.423], [-1.348, 10.711, 15.382], [-3.032, 6.661, 16.123], [-0.726, 14.458, 16.401], [2.055, 6.765, 16.296], [3.483, 5.187, 16.384], [1.1, 13.054, 16.668], [-1.507, 5.265, 16.618], [-2.243, 9.296, 16.701], [-2.322, 12.145, 16.67], [2.901, 9.366, 16.82], [0.319, 1.575, 16.92], [0.196, 11.056, 16.851], [0.317, 4.348, 16.964], [3.088, 12.269, 17.008], [2.819, 3.052, 16.995], [-2.341, 2.824, 17.11], [6.101, 8.502, 17.299], [-4.194, 8.77, 17.409], [-0.499, 7.074, 17.546], [4.526, 7.026, 17.428], [-5.632, 7.075, 17.516], [0.896, 8.918, 17.445], [0.26, 13.039, 18.597], [-2.331, 5.154, 18.52], [2.741, 5.226, 18.5], [1.327, 3.535, 18.71], [-1.258, 11.448, 18.622], [3.961, 11.21, 18.705], [7.091, 7.856, 19.109], [-3.188, 7.747, 18.959], [1.892, 7.831, 19.022], [-5.616, 9.207, 19.166], [-0.526, 9.304, 19.032], [4.594, 9.09, 19.226], [-0.657, 2.895, 19.272], [-3.148, 10.582, 19.109], [1.951, 10.625, 19.169], [-6.348, 7.158, 19.55], [-1.214, 7.173, 19.55], [3.838, 7.037, 19.472], [0.197, 5.454, 19.715], [5.359, 5.439, 19.573], [-4.898, 5.467, 19.71], [-0.495, 11.406, 20.673], [-3.125, 3.559, 20.759], [2.054, 3.637, 20.709], [-1.617, 1.854, 20.865], [-4.198, 9.773, 20.878], [0.934, 9.762, 20.866], [0.41, 14.01, 21.231], [-2.246, 6.222, 21.216], [2.857, 6.252, 21.234], [5.34, 7.512, 21.318], [-4.888, 7.644, 21.316], [0.201, 7.648, 21.244], [0.409, 1.39, 21.459], [-2.224, 9.04, 21.34], [2.879, 9.068, 21.47], [-1.573, 13.232, 21.55], [-4.2, 5.515, 21.679], [0.885, 5.551, 21.72], [-0.58, 3.911, 21.942], [-3.1, 11.629, 21.809], [2.061, 11.665, 21.991], [0.23, 9.742, 22.885], [5.274, 9.657, 22.946], [-4.893, 9.79, 22.948]]}}, {"contact_face": "(110)", "contact_strains_percent": [5.9, 0.4], "area_angstrom2": 119.8, "formula": "Al80B34P72Pd98", "electron_barrier_eV": 0.9, "hole_barrier_eV": 1.36, "interface_energy_J_per_m2": 0.65, "rough_electron_barriers_at_the_semiconductors_upper_and_lower_faces_from_the_field_in_its_middle_eV": [0.84, 0.95], "k_mesh": [4, 2, 1], "largest_force_eV_per_angstrom": 0.045, "relaxation_settled": true, "thickest_mixed_layer_angstrom": 0.4, "contact_atoms": 132, "contact_atoms_over_3.6_angstrom_from_the_semiconductors": 81, "structure_from_the_learned_potential": {"lattice_angstrom": [[-3.869, 7.738, 0.0], [-11.608, -7.738, 0.0], [6.41, 1.45, 40.107]], "species": ["Pd", "Pd", "Pd", "B", "Pd", "B", "Pd", "B", "Pd", "B", "Pd", "Pd", "B", "Pd", "B", "B", "Pd", "Pd", "Pd", "B", "Pd", "Pd", "Pd", "Pd", "Pd", "Pd", "Pd", "Pd", "Pd", "Pd", "Pd", "Pd", "Al", "Al", "Al", "Al", "Al", "Pd", "Al", "Al", "Al", "P", "P", "P", "P", "P", "P", "P", "P", "Al", "Al", "Al", "Al", "Al", "Al", "Al", "Al", "P", "P", "P", "P", "P", "P", "P", "P", "Al", "Al", "Al", "Al", "Al", "Al", "Al", "Al", "P", "P", "P", "P", "P", "P", "P", "P", "Al", "Al", "Al", "Al", "Al", "Al", "Al", "Al", "P", "P", "P", "P", "P", "P", "P", "P", "Al", "Al", "Al", "Al", "Al", "Al", "Al", "Al", "P", "P", "P", "P", "P", "P", "P", "P", "Al", "Al", "Al", "Al", "Al", "Al", "Al", "Al", "P", "P", "P", "P", "P", "P", "P", "P", "Al", "Al", "Al", "Al", "Al", "Al", "Al", "Al", "P", "P", "P", "P", "P", "P", "P", "P", "Al", "Al", "Al", "Al", "Al", "Al", "Al", "Al", "P", "P", "P", "P", "P", "P", "P", "P", "Al", "Al", "Al", "Al", "Al", "Al", "Al", "Al", "P", "P", "P", "P", "P", "P", "P", "P", "Al", "Al", "Al", "Al", "Al", "Al", "Pd", "Al", "Al", "Pd", "Pd", "Pd", "Pd", "Pd", "Pd", "Pd", "Pd", "Pd", "Pd", "Pd", "Pd", "B", "Pd", "Pd", "Pd", "B", "Pd", "B", "Pd", "B", "Pd", "B", "B", "Pd", "Pd", "B", "Pd", "B", "Pd", "Pd", "Pd", "Pd", "Pd", "Pd", "B", "B", "B", "Pd", "Pd", "Pd", "Pd", "Pd", "Pd", "Pd", "Pd", "Pd", "Pd", "Pd", "Pd", "B", "B", "B", "Pd", "Pd", "Pd", "Pd", "Pd", "Pd", "B", "B", "B", "Pd", "Pd", "Pd", "Pd", "Pd", "Pd", "B", "B", "B", "Pd", "Pd", "Pd", "Pd", "Pd", "Pd", "B", "B", "B", "Pd", "Pd", "Pd", "Pd", "Pd", "Pd", "Pd", "Pd", "Pd", "Pd", "Pd", "Pd", "B", "B", "B", "Pd", "Pd", "Pd"], "cartesian_positions_angstrom": [[-9.357, 1.345, -15.615], [-11.901, -3.834, -15.53], [-2.957, -1.266, -15.561], [-4.4, 5.066, -15.321], [-6.585, -2.357, -15.364], [-7.265, -0.046, -15.31], [-3.821, 2.877, -15.212], [-9.837, -5.386, -15.136], [-12.976, 0.272, -15.126], [-4.538, -2.325, -14.645], [-7.665, -5.036, -14.614], [-14.023, -2.484, -14.503], [-10.874, 0.269, -14.579], [-5.254, -0.05, -14.446], [-1.719, 2.725, -14.49], [-5.54, 2.062, -14.392], [-6.059, 4.106, -14.205], [-8.8, -0.984, -14.164], [-11.528, -6.187, -14.045], [-8.055, -2.933, -14.026], [-4.728, 6.604, -13.745], [-9.876, -3.814, -13.594], [-7.407, 1.446, -13.628], [-2.689, 0.795, -13.634], [-9.101, 3.641, -13.571], [-11.528, -1.521, -13.535], [-3.725, -1.853, -12.776], [-10.125, 1.099, -12.784], [-6.681, -1.931, -12.641], [-2.169, 3.204, -12.537], [-13.056, 1.317, -12.534], [-4.967, 2.332, -12.398], [-4.221, 4.681, -12.318], [-7.715, -4.146, -12.025], [-11.446, -7.522, -11.822], [-11.533, -3.742, -11.75], [-7.355, 3.56, -11.809], [-13.564, -1.805, -11.72], [-8.097, -0.03, -11.689], [-11.551, -0.234, -11.384], [-3.693, 0.172, -11.496], [-7.71, -2.076, -10.407], [-11.622, 1.919, -10.301], [-11.625, -5.689, -10.317], [-3.967, 6.007, -10.323], [-3.82, -2.023, -10.341], [-3.894, 2.08, -10.222], [-7.726, 1.836, -10.216], [-11.576, -2.077, -10.026], [-5.794, -1.959, -8.993], [-9.71, -5.78, -8.917], [-1.929, 1.992, -8.925], [-13.644, -1.938, -8.882], [-9.671, 1.944, -8.893], [-9.546, -1.967, -8.866], [-5.792, 1.897, -8.842], [-5.841, 5.825, -8.892], [-13.558, 0.018, -7.55], [-5.79, -0.06, -7.535], [-9.652, -0.006, -7.539], [-5.805, -3.854, -7.548], [-1.939, 0.037, -7.548], [-9.643, -3.883, -7.501], [-5.813, 3.879, -7.527], [-1.967, 3.88, -7.506], [-3.863, -0.003, -6.159], [-3.891, 3.868, -6.143], [-0.008, 0.006, -6.162], [-11.614, -3.86, -6.16], [-11.611, -0.006, -6.172], [-7.714, -3.872, -6.144], [-7.721, -0.002, -6.156], [-7.744, 3.873, -6.158], [-3.869, 1.935, -4.788], [-3.869, 5.804, -4.788], [-11.608, -5.804, -4.788], [-11.608, -1.935, -4.788], [-11.608, 1.935, -4.788], [-7.738, -1.935, -4.788], [-7.738, 1.935, -4.788], [-3.869, -1.935, -4.788], [-5.804, 5.804, -3.42], [-1.935, 1.935, -3.42], [-13.542, -1.935, -3.42], [-9.673, -5.804, -3.42], [-9.673, -1.935, -3.42], [-9.673, 1.935, -3.42], [-5.804, -1.935, -3.42], [-5.804, 1.935, -3.42], [-1.935, 0.0, -2.052], [-13.542, -3.869, -2.052], [-13.542, 0.0, -2.052], [-9.673, -3.869, -2.052], [-9.673, 0.0, -2.052], [-9.673, 3.869, -2.052], [-5.804, 0.0, -2.052], [-5.804, 3.869, -2.052], [-3.869, 3.869, -0.684], [0.0, 0.0, -0.684], [-11.608, -3.869, -0.684], [-11.608, 0.0, -0.684], [-7.738, -3.869, -0.684], [-7.738, 0.0, -0.684], [-7.738, 3.869, -0.684], [-3.869, 0.0, -0.684], [-3.869, 5.804, 0.684], [-11.608, -5.804, 0.684], [-11.608, -1.935, 0.684], [-11.608, 1.935, 0.684], [-7.738, -1.935, 0.684], [-7.738, 1.935, 0.684], [-3.869, -1.935, 0.684], [-3.869, 1.935, 0.684], [-1.935, 1.935, 2.052], [-13.542, -1.935, 2.052], [-9.673, -5.804, 2.052], [-9.673, -1.935, 2.052], [-9.673, 1.935, 2.052], [-5.804, -1.935, 2.052], [-5.804, 1.935, 2.052], [-5.804, 5.804, 2.052], [-1.935, 3.869, 3.42], [-13.542, 0.0, 3.42], [-9.673, -3.869, 3.42], [-9.673, 0.0, 3.42], [-5.804, -3.869, 3.42], [-5.804, 0.0, 3.42], [-5.804, 3.869, 3.42], [-1.935, 0.0, 3.42], [0.0, 0.0, 4.788], [-11.608, -3.869, 4.788], [-11.608, 0.0, 4.788], [-7.738, -3.869, 4.788], [-7.738, 0.0, 4.788], [-7.738, 3.869, 4.788], [-3.869, 0.0, 4.788], [-3.869, 3.869, 4.788], [-11.6, -5.806, 6.155], [-11.598, -1.932, 6.168], [-11.614, 1.934, 6.158], [-7.741, -1.933, 6.177], [-7.741, 1.927, 6.154], [-3.885, -1.931, 6.166], [-3.868, 1.93, 6.15], [-3.865, 5.809, 6.164], [-1.929, 1.94, 7.504], [-9.678, 1.93, 7.514], [-5.803, 1.894, 7.511], [-5.811, 5.802, 7.513], [-9.674, -5.804, 7.529], [-13.532, -1.912, 7.529], [-9.673, -1.934, 7.554], [-5.81, -1.923, 7.556], [-5.773, 3.835, 8.841], [-13.518, -3.862, 8.87], [-1.953, 0.012, 8.876], [-9.637, 3.851, 8.898], [-9.66, -3.886, 8.921], [-9.711, 0.018, 8.92], [-13.541, 0.019, 8.928], [-5.836, 0.005, 8.959], [-3.847, 3.83, 10.206], [-0.034, -0.009, 10.239], [-7.668, 3.76, 10.223], [-7.695, -3.892, 10.252], [-11.615, -3.861, 10.267], [-3.849, 0.037, 10.285], [-7.808, 0.068, 10.316], [-11.618, 0.073, 10.331], [-3.952, 5.76, 11.536], [-3.811, -2.017, 11.541], [-7.801, -1.954, 11.593], [-3.907, 1.966, 11.645], [-11.639, -5.814, 11.643], [-11.599, -1.91, 11.683], [-7.794, 1.97, 11.758], [-11.628, 2.004, 11.79], [-5.792, -1.406, 12.708], [-13.66, -2.007, 12.888], [-9.816, -5.39, 13.102], [-9.646, -1.924, 13.139], [-5.786, 1.626, 13.061], [-5.742, 5.665, 13.125], [-3.476, -0.1, 13.166], [-9.673, 2.703, 13.198], [-1.462, 1.305, 13.533], [-10.743, 0.298, 13.496], [-12.294, -4.052, 13.499], [-8.157, 4.716, 13.827], [-3.573, 2.686, 13.965], [-7.246, -2.847, 14.024], [-13.734, 0.058, 14.249], [-5.848, -0.226, 14.816], [-7.578, 1.995, 14.816], [-12.049, 2.22, 14.914], [-9.966, -3.503, 14.938], [-2.656, 5.077, 15.135], [-0.963, -0.648, 14.959], [-9.603, 1.227, 15.027], [-5.748, 4.374, 15.297], [-8.771, -0.717, 15.297], [-11.386, -5.835, 15.492], [-12.151, -3.655, 15.55], [-11.729, -1.51, 15.603], [-3.985, 3.281, 15.9], [-9.652, 3.334, 15.863], [-6.37, -2.184, 15.84], [-3.319, 0.551, 15.901], [-12.726, 0.404, 16.068], [-7.455, 3.523, 16.359], [-4.339, -2.064, 16.453], [-1.973, 2.925, 16.576], [-9.89, -1.934, 16.621], [-10.69, 0.782, 16.734], [-1.281, 0.801, 16.619], [-5.47, 2.031, 16.751], [-8.013, -3.086, 16.842], [-14.457, -0.511, 16.905], [-4.03, 4.542, 17.543], [-9.24, -5.738, 17.449], [-6.633, -0.676, 17.379], [-4.679, 0.111, 17.536], [-13.831, -2.224, 17.955], [-11.127, 2.766, 17.73], [-1.88, -1.011, 17.645], [-11.06, -3.496, 17.524], [-8.229, 1.67, 17.625], [-6.773, 4.063, 18.309], [-11.968, -6.272, 18.426], [-9.37, -1.074, 18.423], [-3.244, 1.486, 18.539], [-12.2, -0.964, 18.431], [-5.76, -3.6, 18.504], [-4.244, -1.18, 19.2], [-13.258, -3.739, 19.24], [-10.646, 1.49, 19.382], [-5.38, 5.472, 19.338], [-10.535, -4.796, 19.234], [-7.918, 0.352, 19.262], [-5.956, 1.12, 19.422], [-3.427, 6.348, 19.527], [-8.561, -3.982, 19.439], [-7.053, -1.532, 20.007], [-4.51, 3.6, 20.047], [-13.52, 1.083, 20.042], [-4.926, -2.954, 20.34], [-2.377, 2.178, 20.356], [-11.328, -0.401, 20.295], [-1.78, -0.124, 20.397], [-10.756, -2.701, 20.368], [-8.134, 2.461, 20.408], [-6.693, 4.942, 21.001], [-11.843, -5.337, 21.01], [-9.211, -0.215, 21.017], [-15.145, 0.156, 21.069], [-8.613, -2.509, 21.054], [-6.036, 2.562, 21.053], [-12.915, -1.361, 21.338], [-6.482, -3.96, 21.346], [-3.95, 1.189, 21.367], [-2.448, 3.696, 21.91], [-11.433, 1.042, 21.97], [-5.033, -1.5, 21.928], [-3.076, -0.681, 22.149], [-12.087, -3.222, 22.098], [-9.479, 1.907, 22.11], [-4.207, 5.982, 22.119], [-9.314, -4.331, 22.134], [-6.731, 0.801, 22.17], [-5.233, 3.253, 22.882], [-14.237, 0.692, 22.894], [-7.767, -1.872, 22.91], [-1.624, 0.797, 22.962], [-10.619, -1.815, 23.013], [-8.055, 3.333, 23.06], [-6.561, 5.769, 23.806], [-11.605, -4.554, 23.79], [-9.012, 0.625, 23.771], [-3.726, 4.624, 23.659], [-8.777, -5.754, 23.585], [-6.359, -0.465, 23.869], [-4.388, 0.295, 23.929], [-13.373, -2.304, 23.908], [-10.779, 2.873, 23.904]]}, "structure_relaxed_in_r2scan": {"lattice_angstrom": [[-3.869, 7.738, 0.0], [-11.608, -7.738, 0.0], [6.349, 1.481, 40.087]], "species": ["Pd", "Pd", "Pd", "B", "Pd", "B", "Pd", "B", "Pd", "B", "Pd", "Pd", "B", "Pd", "B", "B", "Pd", "Pd", "Pd", "B", "Pd", "Pd", "Pd", "Pd", "Pd", "Pd", "Pd", "Pd", "Pd", "Pd", "Pd", "Pd", "Al", "Al", "Al", "Al", "Al", "Pd", "Al", "Al", "Al", "P", "P", "P", "P", "P", "P", "P", "P", "Al", "Al", "Al", "Al", "Al", "Al", "Al", "Al", "P", "P", "P", "P", "P", "P", "P", "P", "Al", "Al", "Al", "Al", "Al", "Al", "Al", "Al", "P", "P", "P", "P", "P", "P", "P", "P", "Al", "Al", "Al", "Al", "Al", "Al", "Al", "Al", "P", "P", "P", "P", "P", "P", "P", "P", "Al", "Al", "Al", "Al", "Al", "Al", "Al", "Al", "P", "P", "P", "P", "P", "P", "P", "P", "Al", "Al", "Al", "Al", "Al", "Al", "Al", "Al", "P", "P", "P", "P", "P", "P", "P", "P", "Al", "Al", "Al", "Al", "Al", "Al", "Al", "Al", "P", "P", "P", "P", "P", "P", "P", "P", "Al", "Al", "Al", "Al", "Al", "Al", "Al", "Al", "P", "P", "P", "P", "P", "P", "P", "P", "Al", "Al", "Al", "Al", "Al", "Al", "Al", "Al", "P", "P", "P", "P", "P", "P", "P", "P", "Al", "Al", "Al", "Al", "Al", "Al", "Pd", "Al", "Al", "Pd", "Pd", "Pd", "Pd", "Pd", "Pd", "Pd", "Pd", "Pd", "Pd", "Pd", "Pd", "B", "Pd", "Pd", "Pd", "B", "Pd", "B", "Pd", "B", "Pd", "B", "B", "Pd", "Pd", "B", "Pd", "B", "Pd", "Pd", "Pd", "Pd", "Pd", "Pd", "B", "B", "B", "Pd", "Pd", "Pd", "Pd", "Pd", "Pd", "Pd", "Pd", "Pd", "Pd", "Pd", "Pd", "B", "B", "B", "Pd", "Pd", "Pd", "Pd", "Pd", "Pd", "B", "B", "B", "Pd", "Pd", "Pd", "Pd", "Pd", "Pd", "B", "B", "B", "Pd", "Pd", "Pd", "Pd", "Pd", "Pd", "B", "B", "B", "Pd", "Pd", "Pd", "Pd", "Pd", "Pd", "Pd", "Pd", "Pd", "Pd", "Pd", "Pd", "B", "B", "B", "Pd", "Pd", "Pd"], "cartesian_positions_angstrom": [[-9.329, 1.35, -15.577], [-11.875, -3.873, -15.538], [-2.912, -1.29, -15.548], [-4.433, 5.096, -15.287], [-6.551, -2.335, -15.344], [-7.241, -0.044, -15.291], [-3.808, 2.859, -15.25], [-9.844, -5.378, -15.136], [-12.965, 0.275, -15.118], [-4.502, -2.351, -14.647], [-7.66, -5.01, -14.616], [-14.005, -2.519, -14.552], [-10.862, 0.241, -14.589], [-5.213, -0.052, -14.48], [-1.704, 2.698, -14.491], [-5.493, 2.049, -14.377], [-6.056, 4.072, -14.163], [-8.796, -0.999, -14.157], [-11.508, -6.215, -14.049], [-8.051, -2.956, -14.046], [-4.676, 6.596, -13.744], [-9.893, -3.813, -13.569], [-7.365, 1.423, -13.622], [-2.646, 0.78, -13.616], [-9.059, 3.606, -13.598], [-11.536, -1.549, -13.572], [-3.751, -1.845, -12.774], [-10.118, 1.09, -12.809], [-6.666, -1.986, -12.631], [-2.135, 3.205, -12.555], [-13.029, 1.313, -12.553], [-4.904, 2.303, -12.38], [-4.201, 4.66, -12.298], [-7.889, -4.078, -11.958], [-11.494, -7.472, -11.796], [-11.54, -3.688, -11.714], [-7.328, 3.589, -11.79], [-13.621, -1.747, -11.848], [-8.129, -0.054, -11.698], [-11.533, -0.275, -11.423], [-3.564, 0.162, -11.458], [-7.716, -2.069, -10.396], [-11.641, 1.91, -10.342], [-11.643, -5.653, -10.295], [-3.953, 6.029, -10.315], [-3.822, -2.029, -10.332], [-3.895, 2.062, -10.191], [-7.729, 1.836, -10.242], [-11.61, -2.063, -9.994], [-5.795, -1.964, -8.989], [-9.716, -5.776, -8.928], [-1.933, 1.989, -8.9], [-13.663, -1.928, -8.858], [-9.684, 1.944, -8.93], [-9.562, -1.959, -8.87], [-5.81, 1.886, -8.845], [-5.828, 5.831, -8.9], [-13.561, 0.032, -7.54], [-5.801, -0.066, -7.533], [-9.655, 0.006, -7.549], [-5.808, -3.867, -7.557], [-1.943, 0.03, -7.535], [-9.64, -3.881, -7.506], [-5.816, 3.876, -7.538], [-1.971, 3.883, -7.492], [-3.869, -0.003, -6.161], [-3.899, 3.866, -6.144], [-0.012, 0.007, -6.161], [-11.61, -3.86, -6.163], [-11.608, -0.005, -6.177], [-7.716, -3.872, -6.15], [-7.732, -0.002, -6.16], [-7.745, 3.872, -6.168], [-3.869, 1.935, -4.788], [-3.869, 5.804, -4.788], [-11.608, -5.804, -4.788], [-11.608, -1.935, -4.788], [-11.608, 1.935, -4.788], [-7.738, -1.935, -4.788], [-7.738, 1.935, -4.788], [-3.869, -1.935, -4.788], [-5.804, 5.804, -3.42], [-1.935, 1.935, -3.42], [-13.542, -1.935, -3.42], [-9.673, -5.804, -3.42], [-9.673, -1.935, -3.42], [-9.673, 1.935, -3.42], [-5.804, -1.935, -3.42], [-5.804, 1.935, -3.42], [-1.935, 0.0, -2.052], [-13.542, -3.869, -2.052], [-13.542, 0.0, -2.052], [-9.673, -3.869, -2.052], [-9.673, 0.0, -2.052], [-9.673, 3.869, -2.052], [-5.804, 0.0, -2.052], [-5.804, 3.869, -2.052], [-3.869, 3.869, -0.684], [0.0, 0.0, -0.684], [-11.608, -3.869, -0.684], [-11.608, 0.0, -0.684], [-7.738, -3.869, -0.684], [-7.738, 0.0, -0.684], [-7.738, 3.869, -0.684], [-3.869, 0.0, -0.684], [-3.869, 5.804, 0.684], [-11.608, -5.804, 0.684], [-11.608, -1.935, 0.684], [-11.608, 1.935, 0.684], [-7.738, -1.935, 0.684], [-7.738, 1.935, 0.684], [-3.869, -1.935, 0.684], [-3.869, 1.935, 0.684], [-1.935, 1.935, 2.052], [-13.542, -1.935, 2.052], [-9.673, -5.804, 2.052], [-9.673, -1.935, 2.052], [-9.673, 1.935, 2.052], [-5.804, -1.935, 2.052], [-5.804, 1.935, 2.052], [-5.804, 5.804, 2.052], [-1.935, 3.869, 3.42], [-13.542, 0.0, 3.42], [-9.673, -3.869, 3.42], [-9.673, 0.0, 3.42], [-5.804, -3.869, 3.42], [-5.804, 0.0, 3.42], [-5.804, 3.869, 3.42], [-1.935, 0.0, 3.42], [0.0, 0.0, 4.788], [-11.608, -3.869, 4.788], [-11.608, 0.0, 4.788], [-7.738, -3.869, 4.788], [-7.738, 0.0, 4.788], [-7.738, 3.869, 4.788], [-3.869, 0.0, 4.788], [-3.869, 3.869, 4.788], [-11.602, -5.805, 6.153], [-11.597, -1.935, 6.166], [-11.612, 1.933, 6.158], [-7.742, -1.934, 6.175], [-7.743, 1.924, 6.157], [-3.886, -1.934, 6.164], [-3.87, 1.93, 6.15], [-3.862, 5.809, 6.16], [-1.932, 1.934, 7.51], [-9.68, 1.916, 7.526], [-5.803, 1.886, 7.52], [-5.809, 5.802, 7.512], [-9.676, -5.807, 7.531], [-13.533, -1.921, 7.532], [-9.673, -1.943, 7.56], [-5.813, -1.933, 7.56], [-5.772, 3.839, 8.832], [-13.52, -3.87, 8.876], [-1.964, 0.006, 8.876], [-9.651, 3.84, 8.9], [-9.653, -3.894, 8.928], [-9.717, 0.002, 8.932], [-13.543, 0.012, 8.919], [-5.824, -0.01, 8.96], [-3.855, 3.82, 10.212], [-0.036, -0.003, 10.228], [-7.672, 3.77, 10.207], [-7.698, -3.921, 10.283], [-11.613, -3.876, 10.269], [-3.848, 0.007, 10.314], [-7.8, 0.049, 10.312], [-11.638, 0.057, 10.34], [-3.954, 5.764, 11.513], [-3.771, -2.042, 11.567], [-7.778, -1.965, 11.594], [-3.882, 1.946, 11.649], [-11.612, -5.823, 11.645], [-11.613, -1.93, 11.681], [-7.781, 1.967, 11.708], [-11.618, 1.968, 11.821], [-5.76, -1.421, 12.724], [-13.691, -2.029, 12.903], [-9.802, -5.328, 13.092], [-9.637, -1.846, 13.09], [-5.794, 1.551, 12.995], [-5.701, 5.607, 13.127], [-3.405, -0.18, 13.276], [-9.606, 2.668, 13.178], [-1.478, 1.332, 13.515], [-10.768, 0.354, 13.593], [-12.326, -4.033, 13.549], [-8.115, 4.687, 13.855], [-3.64, 2.644, 13.995], [-7.238, -2.88, 14.027], [-13.676, 0.086, 14.191], [-5.826, -0.213, 14.817], [-7.526, 2.017, 14.844], [-12.129, 2.294, 14.978], [-9.989, -3.409, 14.909], [-2.741, 5.076, 15.142], [-0.909, -0.616, 14.935], [-9.494, 1.217, 15.05], [-5.739, 4.468, 15.372], [-8.741, -0.734, 15.281], [-11.336, -5.812, 15.482], [-12.106, -3.684, 15.599], [-11.827, -1.532, 15.688], [-3.991, 3.347, 15.888], [-9.655, 3.32, 15.872], [-6.379, -2.153, 15.83], [-3.293, 0.529, 15.949], [-12.737, 0.463, 16.03], [-7.434, 3.54, 16.377], [-4.358, -2.077, 16.471], [-1.954, 2.916, 16.557], [-9.911, -1.917, 16.588], [-10.684, 0.776, 16.692], [-1.215, 0.765, 16.596], [-5.444, 2.059, 16.724], [-8.002, -3.064, 16.834], [-14.431, -0.49, 16.869], [-3.999, 4.512, 17.592], [-9.212, -5.764, 17.512], [-6.6, -0.65, 17.381], [-4.663, 0.156, 17.574], [-13.819, -2.196, 17.927], [-11.095, 2.785, 17.678], [-1.864, -1.05, 17.637], [-10.999, -3.532, 17.535], [-8.237, 1.634, 17.626], [-6.767, 4.041, 18.331], [-11.948, -6.297, 18.4], [-9.352, -1.094, 18.398], [-3.237, 1.559, 18.547], [-12.207, -0.92, 18.472], [-5.755, -3.555, 18.515], [-4.224, -1.126, 19.211], [-13.239, -3.683, 19.247], [-10.658, 1.527, 19.354], [-5.373, 5.494, 19.343], [-10.526, -4.789, 19.256], [-7.899, 0.348, 19.261], [-5.959, 1.17, 19.393], [-3.425, 6.395, 19.497], [-8.55, -3.942, 19.418], [-7.04, -1.507, 20.018], [-4.506, 3.646, 20.102], [-13.501, 1.114, 20.082], [-4.924, -2.941, 20.342], [-2.372, 2.218, 20.346], [-11.329, -0.386, 20.308], [-1.775, -0.108, 20.398], [-10.748, -2.695, 20.379], [-8.142, 2.468, 20.405], [-6.707, 4.964, 21.0], [-11.848, -5.333, 20.987], [-9.231, -0.212, 20.977], [-15.137, 0.162, 21.05], [-8.623, -2.509, 21.028], [-6.049, 2.584, 21.043], [-12.931, -1.368, 21.305], [-6.489, -3.959, 21.322], [-3.954, 1.207, 21.334], [-2.43, 3.688, 21.92], [-11.429, 1.033, 21.974], [-5.04, -1.492, 21.918], [-3.082, -0.658, 22.102], [-12.072, -3.211, 22.073], [-9.484, 1.916, 22.094], [-4.223, 5.964, 22.119], [-9.323, -4.375, 22.105], [-6.749, 0.785, 22.132], [-5.244, 3.215, 22.884], [-14.24, 0.667, 22.867], [-7.785, -1.897, 22.862], [-1.657, 0.855, 22.961], [-10.645, -1.766, 23.013], [-8.063, 3.376, 23.034], [-6.608, 5.87, 23.813], [-11.655, -4.496, 23.782], [-9.026, 0.652, 23.728], [-3.746, 4.607, 23.628], [-8.804, -5.754, 23.593], [-6.422, -0.46, 23.834], [-4.456, 0.348, 23.884], [-13.418, -2.252, 23.869], [-10.806, 2.897, 23.878]]}}, {"contact_face": "(110)", "contact_strains_percent": [-0.1, -6.9], "area_angstrom2": 104.8, "formula": "Al63B24P56Pd77", "electron_barrier_eV": 0.87, "hole_barrier_eV": 1.39, "interface_energy_J_per_m2": 0.49, "rough_electron_barriers_at_the_semiconductors_upper_and_lower_faces_from_the_field_in_its_middle_eV": [0.79, 0.94], "k_mesh": [4, 2, 1], "largest_force_eV_per_angstrom": 0.067, "relaxation_settled": true, "thickest_mixed_layer_angstrom": 1.3, "contact_atoms": 101, "contact_atoms_over_3.6_angstrom_from_the_semiconductors": 55, "structure_from_the_learned_potential": {"lattice_angstrom": [[-7.738, -3.869, 0.0], [3.869, -11.608, 0.0], [-2.294, 3.889, 35.084]], "species": ["Pd", "Pd", "Pd", "B", "B", "B", "Pd", "Pd", "Pd", "Pd", "Pd", "B", "Pd", "B", "B", "Pd", "Pd", "Pd", "Pd", "Pd", "Pd", "Pd", "Pd", "Pd", "Al", "Pd", "Pd", "Pd", "Pd", "Al", "Al", "Pd", "Al", "Al", "Al", "Pd", "Al", "P", "P", "P", "P", "P", "P", "P", "Al", "Al", "Al", "Al", "Al", "Al", "Al", "P", "P", "P", "P", "P", "P", "P", "Al", "Al", "Al", "Al", "Al", "Al", "Al", "P", "P", "P", "P", "P", "P", "P", "Al", "Al", "Al", "Al", "Al", "Al", "Al", "P", "P", "P", "P", "P", "P", "P", "Al", "Al", "Al", "Al", "Al", "Al", "Al", "P", "P", "P", "P", "P", "P", "P", "Al", "Al", "Al", "Al", "Al", "Al", "Al", "P", "P", "P", "P", "P", "P", "P", "Al", "Al", "Al", "Al", "Al", "Al", "Al", "P", "P", "P", "P", "P", "P", "P", "Al", "Al", "Al", "Al", "Al", "Al", "Al", "P", "P", "P", "P", "P", "P", "P", "Pd", "Al", "Al", "Al", "Pd", "Al", "Al", "Al", "Pd", "Al", "Pd", "Pd", "Pd", "Pd", "Pd", "Pd", "Pd", "Pd", "Pd", "Pd", "Pd", "Pd", "B", "B", "Pd", "B", "Pd", "Pd", "Pd", "Pd", "B", "B", "Pd", "B", "Pd", "Pd", "Pd", "Pd", "Pd", "B", "B", "B", "Pd", "Pd", "Pd", "Pd", "Pd", "Pd", "B", "B", "B", "Pd", "Pd", "Pd", "Pd", "Pd", "Pd", "Pd", "Pd", "Pd", "Pd", "Pd", "Pd", "B", "B", "B", "Pd", "Pd", "Pd", "Pd", "Pd", "Pd", "B", "B", "B", "Pd", "Pd", "Pd"], "cartesian_positions_angstrom": [[3.335, -10.235, -15.553], [-3.039, -8.921, -15.44], [-1.729, -3.811, -15.519], [-7.044, -4.642, -15.368], [-0.635, -5.818, -15.471], [-1.9, -10.934, -15.385], [1.35, -6.805, -15.282], [0.069, -11.948, -15.097], [-5.083, -5.488, -14.965], [-4.021, -2.961, -14.429], [1.008, -9.398, -14.406], [2.918, -8.396, -14.465], [-5.296, -8.072, -14.254], [-2.127, -2.064, -14.279], [-3.433, -7.169, -14.076], [-2.542, -12.574, -14.241], [-1.138, -7.525, -13.877], [0.096, -2.333, -13.958], [-6.533, -3.589, -13.499], [-1.529, -10.145, -13.36], [2.262, -11.801, -13.424], [-4.237, -10.502, -13.389], [-0.05, -5.063, -13.568], [-2.89, -5.4, -13.018], [1.221, -7.322, -12.872], [2.987, -9.297, -12.503], [-0.655, -12.635, -12.312], [-2.206, -2.671, -12.263], [-3.364, -7.902, -11.95], [0.609, -10.556, -12.141], [-4.492, -3.797, -11.942], [-5.784, -6.007, -11.902], [-2.865, -11.709, -11.622], [-0.124, -3.746, -11.532], [-1.034, -7.695, -11.367], [-5.847, -9.166, -11.533], [-0.065, -0.102, -11.498], [-3.758, -5.947, -10.574], [-3.7, -9.752, -10.421], [0.003, -9.49, -10.162], [-3.932, -2.061, -10.323], [-0.069, -5.804, -10.222], [-3.9, -13.538, -10.224], [-0.037, -1.925, -10.055], [-5.724, -9.705, -8.962], [-5.662, -5.866, -8.977], [-1.938, -9.699, -8.846], [1.942, -9.572, -8.829], [-1.932, -13.606, -8.905], [-2.03, -5.738, -8.907], [-2.068, -1.917, -8.86], [-1.934, -11.653, -7.525], [-5.761, -7.774, -7.578], [1.901, -11.568, -7.528], [-1.946, -7.707, -7.547], [-5.783, -3.933, -7.554], [-1.972, -3.85, -7.502], [1.961, -7.675, -7.481], [-3.866, -7.741, -6.155], [-3.894, -3.871, -6.134], [-0.01, -11.605, -6.143], [-0.009, -7.722, -6.158], [0.024, -3.87, -6.184], [0.0, -0.014, -6.178], [-3.848, -11.606, -6.134], [-3.869, -5.804, -4.788], [-3.869, -1.935, -4.788], [0.0, -9.673, -4.788], [0.0, -5.804, -4.788], [0.0, -1.935, -4.788], [-3.869, -13.542, -4.788], [-3.869, -9.673, -4.788], [-1.935, -9.673, -3.42], [-1.935, -5.804, -3.42], [-1.935, -1.935, -3.42], [1.935, -9.673, -3.42], [1.935, -5.804, -3.42], [-5.804, -5.804, -3.42], [-1.935, -13.542, -3.42], [-1.935, -7.738, -2.052], [-1.935, -3.869, -2.052], [1.935, -11.608, -2.052], [1.935, -7.738, -2.052], [-5.804, -7.738, -2.052], [-5.804, -3.869, -2.052], [-1.935, -11.608, -2.052], [0.0, -11.608, -0.684], [0.0, -7.738, -0.684], [0.0, -3.869, -0.684], [3.869, -11.608, -0.684], [-3.869, -11.608, -0.684], [-3.869, -7.738, -0.684], [-3.869, -3.869, -0.684], [0.0, -9.673, 0.684], [0.0, -5.804, 0.684], [0.0, -1.935, 0.684], [-3.869, -13.542, 0.684], [-3.869, -9.673, 0.684], [-3.869, -5.804, 0.684], [-3.869, -1.935, 0.684], [-1.935, -1.935, 2.052], [1.935, -9.673, 2.052], [1.935, -5.804, 2.052], [-5.804, -5.804, 2.052], [-1.935, -13.542, 2.052], [-1.935, -9.673, 2.052], [-1.935, -5.804, 2.052], [1.935, -11.608, 3.42], [1.935, -7.738, 3.42], [-5.804, -7.738, 3.42], [-5.804, -3.869, 3.42], [-1.935, -11.608, 3.42], [-1.935, -7.738, 3.42], [-1.935, -3.869, 3.42], [0.0, -3.869, 4.788], [3.869, -11.608, 4.788], [-3.869, -11.608, 4.788], [-3.869, -7.738, 4.788], [-3.869, -3.869, 4.788], [0.0, -11.608, 4.788], [0.0, -7.738, 4.788], [-0.027, -1.943, 6.175], [-3.802, -13.544, 6.135], [-3.846, -9.656, 6.193], [-3.906, -5.81, 6.188], [0.003, -13.572, 6.176], [-0.004, -9.65, 6.135], [-0.033, -5.798, 6.158], [-1.958, -6.034, 7.487], [1.978, -9.642, 7.411], [-5.832, -9.587, 7.511], [-1.956, -1.897, 7.571], [-5.855, -5.791, 7.567], [-1.877, -9.719, 7.578], [-1.912, -13.598, 7.593], [1.869, -11.503, 8.758], [2.13, -7.699, 8.738], [-1.659, -11.667, 8.948], [-6.058, -7.698, 8.949], [-5.772, -3.942, 8.996], [-1.927, -7.853, 9.074], [-2.053, -3.253, 9.571], [-2.077, -5.559, 9.873], [-3.628, -11.328, 10.088], [-0.209, -0.205, 10.194], [-4.038, -7.773, 10.192], [-5.505, -9.727, 10.462], [0.346, -13.2, 10.674], [1.407, -8.284, 10.91], [0.097, -3.958, 10.854], [1.324, -10.88, 10.944], [-4.024, -4.52, 10.98], [-0.943, -8.966, 10.99], [-2.109, -14.33, 11.063], [-1.408, -11.708, 11.42], [-6.303, -5.495, 11.576], [-0.166, -6.427, 11.65], [-1.331, -2.051, 11.737], [-2.786, -7.084, 12.094], [-4.147, -12.525, 12.131], [-3.281, -9.847, 12.377], [3.443, -11.259, 12.71], [-5.412, -7.914, 12.606], [-1.904, -4.587, 12.77], [-0.894, -10.12, 12.743], [-5.937, -3.788, 12.948], [-4.008, -2.811, 12.939], [0.573, -5.062, 12.955], [1.003, -9.299, 13.135], [0.709, -11.952, 13.446], [1.965, -6.718, 13.453], [-4.462, -5.386, 13.584], [-1.13, -1.252, 13.826], [-3.742, -11.348, 13.865], [0.13, -3.191, 13.965], [-2.41, -6.288, 14.042], [-2.462, -13.559, 14.082], [-1.339, -8.37, 14.05], [-1.678, -11.059, 14.465], [-6.783, -4.642, 14.744], [-0.33, -5.956, 14.658], [0.808, -7.884, 14.819], [-0.462, -12.99, 14.828], [-5.648, -6.623, 14.782], [2.883, -8.852, 15.072], [-2.255, -2.484, 15.032], [-3.733, -7.616, 14.997], [2.425, -11.512, 15.637], [-2.654, -5.095, 15.753], [-3.967, -10.222, 15.706], [-2.1, -9.324, 15.848], [-3.545, -14.34, 15.869], [-0.814, -4.054, 15.814], [0.24, -9.661, 15.94], [-4.762, -3.216, 15.889], [-6.209, -8.349, 15.956], [-1.493, -7.526, 16.798], [-2.66, -12.678, 16.848], [-0.177, -2.345, 16.869], [0.036, -12.357, 16.801], [-5.13, -5.885, 16.777], [1.275, -7.202, 16.796], [-1.781, -10.211, 17.748], [-6.824, -3.741, 17.674], [-0.523, -5.044, 17.706], [0.784, -10.639, 17.753], [-4.557, -4.136, 17.824], [-5.682, -9.374, 17.758], [-3.927, -8.321, 17.839], [2.584, -9.614, 17.836], [-2.738, -3.136, 17.827], [-4.3, -10.969, 18.606], [2.241, -12.205, 18.559], [-3.001, -5.781, 18.561], [-2.277, -12.015, 18.887], [0.358, -1.519, 18.931], [-0.985, -6.879, 18.779], [0.237, -8.846, 18.981], [-4.97, -2.362, 19.177], [-6.258, -7.45, 18.88]]}, "structure_relaxed_in_r2scan": {"lattice_angstrom": [[-7.738, -3.869, 0.0], [3.869, -11.608, 0.0], [-2.261, 3.902, 35.077]], "species": ["Pd", "Pd", "Pd", "B", "B", "B", "Pd", "Pd", "Pd", "Pd", "Pd", "B", "Pd", "B", "B", "Pd", "Pd", "Pd", "Pd", "Pd", "Pd", "Pd", "Pd", "Pd", "Al", "Pd", "Pd", "Pd", "Pd", "Al", "Al", "Pd", "Al", "Al", "Al", "Pd", "Al", "P", "P", "P", "P", "P", "P", "P", "Al", "Al", "Al", "Al", "Al", "Al", "Al", "P", "P", "P", "P", "P", "P", "P", "Al", "Al", "Al", "Al", "Al", "Al", "Al", "P", "P", "P", "P", "P", "P", "P", "Al", "Al", "Al", "Al", "Al", "Al", "Al", "P", "P", "P", "P", "P", "P", "P", "Al", "Al", "Al", "Al", "Al", "Al", "Al", "P", "P", "P", "P", "P", "P", "P", "Al", "Al", "Al", "Al", "Al", "Al", "Al", "P", "P", "P", "P", "P", "P", "P", "Al", "Al", "Al", "Al", "Al", "Al", "Al", "P", "P", "P", "P", "P", "P", "P", "Al", "Al", "Al", "Al", "Al", "Al", "Al", "P", "P", "P", "P", "P", "P", "P", "Pd", "Al", "Al", "Al", "Pd", "Al", "Al", "Al", "Pd", "Al", "Pd", "Pd", "Pd", "Pd", "Pd", "Pd", "Pd", "Pd", "Pd", "Pd", "Pd", "Pd", "B", "B", "Pd", "B", "Pd", "Pd", "Pd", "Pd", "B", "B", "Pd", "B", "Pd", "Pd", "Pd", "Pd", "Pd", "B", "B", "B", "Pd", "Pd", "Pd", "Pd", "Pd", "Pd", "B", "B", "B", "Pd", "Pd", "Pd", "Pd", "Pd", "Pd", "Pd", "Pd", "Pd", "Pd", "Pd", "Pd", "B", "B", "B", "Pd", "Pd", "Pd", "Pd", "Pd", "Pd", "B", "B", "B", "Pd", "Pd", "Pd"], "cartesian_positions_angstrom": [[3.334, -10.229, -15.561], [-3.069, -8.946, -15.449], [-1.758, -3.837, -15.487], [-7.059, -4.648, -15.358], [-0.66, -5.814, -15.468], [-1.909, -10.915, -15.362], [1.357, -6.809, -15.272], [0.074, -11.922, -15.046], [-5.07, -5.473, -14.914], [-4.046, -2.942, -14.436], [1.005, -9.394, -14.397], [2.943, -8.4, -14.469], [-5.326, -8.066, -14.305], [-2.118, -2.077, -14.276], [-3.436, -7.205, -14.075], [-2.524, -12.563, -14.244], [-1.137, -7.527, -13.902], [0.092, -2.347, -13.975], [-6.561, -3.582, -13.513], [-1.559, -10.131, -13.344], [2.266, -11.812, -13.392], [-4.247, -10.506, -13.407], [-0.065, -5.078, -13.567], [-2.923, -5.45, -12.979], [1.223, -7.345, -12.862], [2.986, -9.292, -12.5], [-0.676, -12.625, -12.292], [-2.257, -2.697, -12.277], [-3.359, -7.985, -12.01], [0.593, -10.559, -12.131], [-4.528, -3.79, -11.962], [-5.771, -5.994, -11.895], [-2.892, -11.688, -11.59], [-0.136, -3.732, -11.537], [-1.046, -7.686, -11.378], [-5.86, -9.151, -11.566], [-0.041, -0.095, -11.476], [-3.722, -5.96, -10.612], [-3.69, -9.772, -10.382], [0.015, -9.471, -10.151], [-3.927, -2.079, -10.307], [-0.058, -5.8, -10.233], [-3.883, -13.553, -10.2], [-0.049, -1.928, -10.047], [-5.719, -9.717, -8.975], [-5.657, -5.859, -9.01], [-1.932, -9.683, -8.835], [1.95, -9.586, -8.825], [-1.917, -13.598, -8.888], [-2.028, -5.734, -8.925], [-2.073, -1.924, -8.852], [-1.928, -11.645, -7.519], [-5.755, -7.769, -7.598], [1.901, -11.575, -7.521], [-1.944, -7.695, -7.541], [-5.783, -3.939, -7.554], [-1.968, -3.858, -7.505], [1.963, -7.682, -7.48], [-3.868, -7.74, -6.164], [-3.892, -3.872, -6.142], [-0.008, -11.605, -6.144], [-0.008, -7.721, -6.163], [0.029, -3.871, -6.194], [0.001, -0.016, -6.182], [-3.845, -11.606, -6.139], [-3.869, -5.804, -4.788], [-3.869, -1.935, -4.788], [0.0, -9.673, -4.788], [0.0, -5.804, -4.788], [0.0, -1.935, -4.788], [-3.869, -13.542, -4.788], [-3.869, -9.673, -4.788], [-1.935, -9.673, -3.42], [-1.935, -5.804, -3.42], [-1.935, -1.935, -3.42], [1.935, -9.673, -3.42], [1.935, -5.804, -3.42], [-5.804, -5.804, -3.42], [-1.935, -13.542, -3.42], [-1.935, -7.738, -2.052], [-1.935, -3.869, -2.052], [1.935, -11.608, -2.052], [1.935, -7.738, -2.052], [-5.804, -7.738, -2.052], [-5.804, -3.869, -2.052], [-1.935, -11.608, -2.052], [0.0, -11.608, -0.684], [0.0, -7.738, -0.684], [0.0, -3.869, -0.684], [3.869, -11.608, -0.684], [-3.869, -11.608, -0.684], [-3.869, -7.738, -0.684], [-3.869, -3.869, -0.684], [0.0, -9.673, 0.684], [0.0, -5.804, 0.684], [0.0, -1.935, 0.684], [-3.869, -13.542, 0.684], [-3.869, -9.673, 0.684], [-3.869, -5.804, 0.684], [-3.869, -1.935, 0.684], [-1.935, -1.935, 2.052], [1.935, -9.673, 2.052], [1.935, -5.804, 2.052], [-5.804, -5.804, 2.052], [-1.935, -13.542, 2.052], [-1.935, -9.673, 2.052], [-1.935, -5.804, 2.052], [1.935, -11.608, 3.42], [1.935, -7.738, 3.42], [-5.804, -7.738, 3.42], [-5.804, -3.869, 3.42], [-1.935, -11.608, 3.42], [-1.935, -7.738, 3.42], [-1.935, -3.869, 3.42], [0.0, -3.869, 4.788], [3.869, -11.608, 4.788], [-3.869, -11.608, 4.788], [-3.869, -7.738, 4.788], [-3.869, -3.869, 4.788], [0.0, -11.608, 4.788], [0.0, -7.738, 4.788], [-0.017, -1.949, 6.161], [-3.798, -13.547, 6.134], [-3.837, -9.66, 6.196], [-3.906, -5.809, 6.19], [-0.003, -13.575, 6.166], [-0.004, -9.651, 6.145], [-0.028, -5.801, 6.164], [-1.959, -6.022, 7.494], [1.98, -9.653, 7.418], [-5.822, -9.611, 7.515], [-1.947, -1.907, 7.542], [-5.858, -5.8, 7.574], [-1.872, -9.711, 7.603], [-1.912, -13.616, 7.597], [1.887, -11.539, 8.728], [2.163, -7.722, 8.748], [-1.67, -11.684, 8.94], [-6.059, -7.713, 8.941], [-5.772, -3.957, 9.019], [-1.936, -7.845, 9.086], [-2.057, -3.229, 9.544], [-2.099, -5.54, 9.868], [-3.616, -11.312, 10.127], [-0.229, -0.203, 10.202], [-4.044, -7.757, 10.202], [-5.486, -9.707, 10.473], [0.37, -13.148, 10.591], [1.401, -8.248, 10.916], [0.107, -3.948, 10.846], [1.327, -10.834, 10.922], [-4.041, -4.466, 10.92], [-0.948, -8.944, 10.99], [-2.166, -14.279, 11.064], [-1.379, -11.678, 11.405], [-6.318, -5.47, 11.579], [-0.162, -6.392, 11.628], [-1.336, -2.066, 11.735], [-2.77, -7.095, 12.098], [-4.158, -12.519, 12.145], [-3.27, -9.863, 12.395], [3.392, -11.248, 12.706], [-5.402, -7.899, 12.61], [-1.92, -4.599, 12.783], [-0.956, -10.101, 12.776], [-5.925, -3.772, 12.941], [-4.0, -2.791, 12.865], [0.573, -5.038, 12.951], [0.966, -9.286, 13.13], [0.681, -11.933, 13.454], [1.946, -6.717, 13.429], [-4.469, -5.385, 13.55], [-1.157, -1.252, 13.821], [-3.761, -11.343, 13.892], [0.108, -3.19, 13.967], [-2.414, -6.304, 14.04], [-2.461, -13.558, 14.059], [-1.354, -8.363, 14.075], [-1.701, -11.048, 14.516], [-6.79, -4.632, 14.715], [-0.338, -5.941, 14.651], [0.801, -7.876, 14.836], [-0.466, -12.976, 14.857], [-5.66, -6.607, 14.817], [2.871, -8.846, 15.078], [-2.294, -2.472, 15.027], [-3.739, -7.592, 15.04], [2.42, -11.507, 15.634], [-2.68, -5.084, 15.741], [-4.016, -10.198, 15.711], [-2.151, -9.297, 15.878], [-3.527, -14.354, 15.852], [-0.842, -4.06, 15.84], [0.269, -9.668, 15.928], [-4.783, -3.222, 15.889], [-6.222, -8.349, 15.963], [-1.477, -7.506, 16.784], [-2.664, -12.672, 16.806], [-0.173, -2.315, 16.822], [0.016, -12.363, 16.818], [-5.147, -5.887, 16.8], [1.247, -7.21, 16.815], [-1.738, -10.216, 17.734], [-6.838, -3.715, 17.678], [-0.54, -5.019, 17.726], [0.766, -10.628, 17.76], [-4.521, -4.128, 17.809], [-5.616, -9.394, 17.709], [-3.87, -8.341, 17.886], [2.598, -9.623, 17.861], [-2.709, -3.141, 17.831], [-4.271, -10.995, 18.573], [2.228, -12.217, 18.514], [-2.983, -5.781, 18.55], [-2.265, -12.02, 18.85], [0.376, -1.541, 18.852], [-0.944, -6.904, 18.735], [0.248, -8.842, 18.99], [-4.964, -2.371, 19.154], [-6.235, -7.468, 18.834]]}}], "notes_on_the_results": {"notes": ["in 2 of its 4 cells the two crystals have mixed, so the interface isn't abrupt: the barrier there is that of the mixed layer found, and not of the contact's own crystal and face, and the interface energy includes the heat of that reaction, as far as this thin cell and short search let it go", "the search could add or remove atoms at the chemical potentials given, as if from a reservoir, and the interface energy includes what that gained; had the two crystals been their only source, with pure elements left over, the same cells would give 1.15 J/m², or less if those elements reacted in turn"]}, "run_times": ["structure search with the learned potential PET-MAD, 4 runs (184 to 284 atoms): 1,073 to 1,700 s each on 16 vCPUs (AMD EPYC).", "r²SCAN relaxation in our DFT code, 2 runs (184 to 220 atoms): 316 to 544 s each on 16 vCPUs (Intel Xeon).", "r²SCAN single point in our DFT code (184 atoms): 1,379 s on 16 vCPUs (Intel Xeon).", "r²SCAN relaxation in our DFT code, 2 runs (274 to 284 atoms): 470 to 851 s each on 60 vCPUs (AMD EPYC, Intel Xeon).", "r²SCAN single point in our DFT code, 2 runs (274 to 284 atoms): 103 to 295 s each on 60 vCPUs (AMD EPYC).", "r²SCAN single point in our DFT code (220 atoms): 304 s on 16 vCPUs (AMD EPYC)."]}